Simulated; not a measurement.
{"formula": "Li2SrGeTe4", "space_group": "I-42m", "property": "spin–orbit splittings at the band edges", "method": {"name": "r²SCAN with spin–orbit coupling", "program": "dft", "known_error": "In our tests on 11 semiconductors with no atom heavier than tellurium, r²SCAN's split-off energies were typically 5% under the measured ones (in Carrier and Wei, arXiv:cond-mat/0403409), while its gaps are usually too narrow, and its spin splittings have had only one test against measurement (Sakano et al., arXiv:1205.3005)."}, "notes": ["The bands, and so the gap, were made self-consistent with spin–orbit coupling, with no atom moved.", "Coordinates of k are in the reciprocal axes of the conventional cell.", "The remaining notes are on the crystal's structure and ground state.", "The ground state's two gaps alone don't show whether spin–orbit coupling has inverted the bands."], "caution": "The crystal's structure or ground state is in some doubt; see the notes after the results.", "structure": {"cell": {"a": 7.505, "c": 8.551}, "sites": [["Li", "4d", 0, 0.5, 0.25], ["Sr", "2a", 0, 0, 0], ["Ge", "2b", 0, 0, 0.5], ["Te", "8i", 0.2007, 0.2007, 0.3294]], "relaxed_in": "r²SCAN+rVV10", "starting_structure": "a calculated one, made by putting other elements into a structure from the Materials Project or the Crystallography Open Database and relaxing it with the learned potential PET-OMat"}, "values": {"r²SCAN_gap_without_the_coupling_eV": 0.35, "r²SCAN_gap_with_the_coupling_eV": 0.38, "valence_top_at": "zone-boundary point k = (0, 0, 1)", "conduction_bottom_at": "zone-boundary point k = (0, 0, 1)", "valence_spin_splitting_meV": 0, "valence_spin_splitting_coefficient_α_eV_Å": "under 0.05", "conduction_spin_splitting_meV": 0, "conduction_spin_splitting_coefficient_α_eV_Å": "under 0.05"}, "ground_state": {"method": "r²SCAN+rVV10", "program": "dft", "energy_above_hull_meV_per_atom": 6, "magnetic_order": "none"}, "notes_on_the_results": {"notes": ["Without the coupling, the valence edge at the zone-boundary point k = (0, 0, 1) has three levels within 529 meV. With it, the second pair of levels there lies 436 meV lower than the first, and the third 825 meV lower. The closest fit to one threefold level has a split-off energy of 482 meV. That doesn't count as a value, since levels so far apart may be unrelated, and fit by chance.", "Without the coupling, the conduction edge isn't a threefold level that lies clear of the other bands, so it gets no split-off energy.", "Spins at the valence edge: the band's two branches lie within 1 meV of each other. Near the zone-boundary point k = (0, 0, 1) they have no splitting that is linear in k, or one with a coefficient under 0.05 eV Å. The fit gives about 0.022, which is too small to be resolved here.", "Spins at the conduction edge: the band's two branches lie within 1 meV of each other. Near the zone-boundary point k = (0, 0, 1) they have no splitting that is linear in k, or one with a coefficient under 0.05 eV Å. The fit gives about 0.015, which is too small to be resolved here.", "The remaining notes are on the crystal's structure and ground state.", "In r²SCAN+rVV10, a gap as narrow as this crystal's is often half the real one, or less."]}, "run_times": {"this_property": ["r²SCAN single point, 2 runs (8 atoms): 7 s (192 k-points) and 10 s (45 k-points) on 4 vCPUs.", "r²SCAN single point with band energies, 2 runs (8 atoms, 5×5×5 k-mesh): 8 s (bands at 3 k-points) and 24 s (bands at 59 k-points) on 4 vCPUs.", "r²SCAN+SOC single point with band energies (8 atoms, 4×4×4 k-mesh, with a search for the band edges over many further k-points): 27 s on 16 vCPUs (Intel Xeon).", "Together these used 10 vCPU-minutes."]}}